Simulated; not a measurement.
{"formula": "Hg2Sn3S8", "space_group": "C2/m", "property": "refractive index and optical absorption", "method": {"name": "r²SCAN+rVV10 by independent particles, moved to HSE06's gap, without excitons, local fields, phonons or spin–orbit coupling", "program": "dft", "known_error": "In our tests on 54 crystals with direct gaps over 1.2 eV, it missed the refractive index measured below the gap by 3% on average, while Abbe numbers were about a quarter too high, and absorption near the edge was often only half the measured."}, "notes": ["Local fields would lower the index and the absorption most for light polarised perpendicular to its layers. In our tests on four layered semiconductors, that index less the one within the layers was 0.2 to 0.6 too high, so a large birefringence may be half the real one, and a small one many times too small or of the wrong sign. If p, d or f levels of Hg form a band edge, spin–orbit coupling mixes them, which can shrink the spread between polarisations.", "The onsets share the error of HSE06's gap. In our tests on 150 semiconductors to which it gave 1 to 4 eV, HSE06 missed the measured gap by 0.3 eV on average, and was up to about 1 eV too narrow in ionic ones.", "The remaining notes are on the crystal's structure and ground state.", "Without spin–orbit coupling, a narrow gap in r²SCAN+rVV10 of a compound of Sb, Te, Hg or Tl can be too wide as well as too narrow."], "caution": "Some of these results are doubtful; see the notes after them.", "structure": {"cell": {"a": 12.997, "b": 7.586, "c": 6.511, "beta": 110.62}, "sites": [["Hg", "4i", 0.3652, 0, 0.9049], ["Sn", "2a", 0, 0, 0], ["Sn", "4h", 0, 0.2539, 0.5], ["S", "4i", 0.1179, 0, 0.7526], ["S", "4i", 0.3713, 0, 0.2889], ["S", "8j", 0.124, 0.2192, 0.2745]], "relaxed_in": "r²SCAN+rVV10", "starting_structure": "a calculated one from the Alexandria database"}, "values": {"refractive_index_at_long_wavelengths": 2.76, "electronic_permittivity": 7.64, "refractive_index_at_589_nm": 3.09, "refractive_index_at_589_nm_by_polarisation": {"perpendicular to the bc plane": 2.91, "along b": 3.15, "along c": 3.21}, "birefringence_at_long_wavelengths": 0.231, "birefringence_at_589_nm": 0.296, "abbe_number": null, "onset_of_direct_absorption_at_1_per_μm_eV": 1.85, "onset_above_band_gap_eV": 0.36, "onset_of_direct_absorption_at_10_per_μm_eV": 2.92, "direct_absorption_at_589_nm_per_μm": 2.3, "efficiency_of_an_ideal_solar_cell_0.5_μm_thick_by_direct_absorption_percent": 21.2}, "ground_state": {"method": "r²SCAN+rVV10", "program": "dft", "energy_above_hull_meV_per_atom": 29, "magnetic_order": "none"}, "notes_on_the_results": {"notes": ["Every transition is moved up by 0.51 eV, which makes the least direct gap 1.63 eV, as in HSE06. The band gap in HSE06 is 1.50 eV, and without phonons nothing is absorbed between the two.", "The transition across r²SCAN+rVV10's least direct gap, at Γ, is allowed: its Kane energy 2|p|²/m is 1.56 eV, as a mean over polarisations.", "Some polarisation reaches 1 per μm at 1.67 eV, and at 2.09 eV all of them do, a spread of 0.41 eV. The first polarisation lies along b and the last at 8° from c, 90° apart.", "Up to 9 eV, the mean ε₂, smoothed by 0.1 eV, has peaks of 8.9 at 4.4 eV and 11 at 6.4 eV.", "Light of 589 nm lies above the direct gap, so the index there is the real part of a complex one, which we haven't tested and which can change fast with the wavelength. The mean index rises by 0.1603 from 656 to 486 nm, for an Abbe number of 13.1, which doesn't count, since the crystal absorbs at or near those wavelengths.", "Sunlight (AM1.5G) offers 29.0 mA/cm² above the band gap of 1.50 eV, of which a film 500 nm thick on a mirror, with no reflection at its front, absorbs 19.4 by direct transitions. With only the radiative loss of a perfect absorber with that gap, a film's efficiency would be 21.2%."]}, "run_times": {"this_property": ["HSE06 single point with band energies (13 atoms, 60 k-points, bands at 6 k-points): 56 s on 16 vCPUs (Intel Xeon).", "r²SCAN+rVV10 single point with independent-particle optics (13 atoms, 60 k-points, 121 bands, k·p interpolation between the k-points): 93 s on 4 vCPUs (Intel Xeon).", "r²SCAN+rVV10 single point with independent-particle optics (13 atoms, 60 k-points, 1 k-point for the optics, 20 empty bands): 60 s on 4 vCPUs (Intel Xeon).", "Together these used 25 vCPU-minutes."]}}